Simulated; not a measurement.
{"material": "amorphous Ti₀.₈B₀.₂O₁.₉ on GaN", "family": "amorphous insulators on GaN and silicon carbide", "design": {"channel": "GaN", "host": "Ti", "guest": "B", "share": 0.2, "nitrogen": 0}, "what": "one cell of amorphous Ti₀.₈B₀.₂O₁.₉", "formula": "Ti32B8O76", "method": "Quenched from the melt with the learned potential PET-MAD, which also gave the vibrations, and relaxed with its cell in r²SCAN (our DFT code). The gap with vibrations is from one snapshot, so its difference from the gap at rest is noisy. A gap is at Γ. It passes over one filled level for every 20 anions, and up to as many empty ones that are spread over fewer than ten atoms. The number of empty levels that are passed over is 0 in r²SCAN, 0 in HSE06, and in dielectric-dependent PBE0 0 at rest and 2 in the snapshot. So those four gaps may not all end on the same level. With no empty level passed over in each, and the same filled ones, the gaps would be 3.37, 4.59, 5.41 and 5.10 eV. Our DFT code is version 0.2.0, and VASP is version 6.6.1, in our patched build r10. PET-MAD gives forces in two ways, as the gradient of its energy and by a quicker direct prediction, which needn't agree with it. This cell was quenched with the gradient, and the glasses in the method's own check against measurements with the direct forces. The optical permittivity is from r²SCAN in VASP.", "check_against_measurements": {"summary": "Barriers for holes were compared with 18 photoemission values from three groups, mostly of simple oxides on GaN. A change of insulator within one group's values was 0.63 eV off, against 1.03 eV for predicting no change, but among the metal oxides alone it was hardly better than predicting no change. Barriers for electrons failed the same check (1.6 eV off, no better than no change), and oxynitrides, the interface's own dipole and the other properties are unchecked.", "properties": {"barrier for holes": {"bar": "missed, with an error in a change of 0.63 eV, where 0.5 was allowed and predicting no change gives 1.03", "least_change_taken_as_resolved": "0.65 eV"}}, "failed": {"barrier for electrons": "an error in a change of 1.63 eV, against a bar of 0.50 and 1.60 for predicting no change"}}, "known_limit": "Against 12 measured cases on GaN and SiC, ten of this method's conduction edges were within about 0.8 eV, as often high as low. MgO's was about 3 eV too low, and that of an oxide of Al and Ti 1.5 eV too high. So a change in the barrier for electrons between insulators was no better than predicting none.", "caveats": ["By our own rule, a cell is partly crystallised if its cations' strongest Bragg peak is over half a perfect crystal's. Glassy ones have 0.15 to 0.4 of it, and some lie between.", "The hybrid's gaps of these glasses can miss those of real films by about 2 eV either way. Silica's is 9.9 eV against a measured 8.9 (Afanas'ev and Stesmans, 2000), and MgO's barriers on GaN are 2.3 eV for holes and 0.1 for electrons, against a measured 1.2 and 2.8 (Supardan and colleagues, 2019)."], "quench_ps": 14.1, "partly_crystallised": false, "density_g_cm3": 2.83, "optical_permittivity_zz": 3.915, "gap_ev": {"r2scan": 3.366, "hse06": 4.586, "dielectric_dependent_pbe0": 5.409, "dielectric_dependent_pbe0_with_vibrations": 5.28}, "cations": {"B": {"anions_around": 3.0, "median_bond_angstrom": 1.368}, "Ti": {"anions_around": 5.094, "median_bond_angstrom": 1.872}}, "largest_force_left_ev_angstrom": 0.027, "structure_from_learned_potential": {"lattice_angstrom": [[11.86, 0.0, 0.0], [0.0, 11.86, 0.0], [0.0, 0.0, 11.86]], "sites_fractional": [["O", 0.0799, 0.0643, 0.7047], ["Ti", 0.7718, 0.307, 0.4388], ["O", 0.4796, 0.5588, 0.1891], ["Ti", 0.9303, 0.3989, 0.682], ["Ti", 0.8089, 0.4169, 0.956], ["O", 0.2539, 0.456, 0.2377], ["O", 0.1769, 0.8222, 0.2059], ["Ti", 0.4866, 0.2388, 0.383], ["B", 0.319, 0.8681, 0.8129], ["O", 0.8651, 0.091, 0.7749], ["O", 0.8614, 0.9892, 0.5911], ["O", 0.2985, 0.8493, 0.701], ["O", 0.8323, 0.3747, 0.5723], ["O", 0.8874, 0.7304, 0.987], ["Ti", 0.953, 0.5554, 0.3648], ["O", 0.0606, 0.8479, 0.3566], ["O", 0.8131, 0.4704, 0.3722], ["Ti", 0.2216, 0.1037, 0.3394], ["O", 0.4888, 0.9763, 0.104], ["O", 0.4794, 0.1995, 0.526], ["O", 0.7451, 0.1772, 0.5152], ["Ti", 0.5681, 0.4264, 0.2397], ["O", 0.8806, 0.2804, 0.9519], ["Ti", 0.713, 0.8052, 0.3108], ["O", 0.2552, 0.2488, 0.6686], ["O", 0.3602, 0.7396, 0.081], ["Ti", 0.2713, 0.8134, 0.35], ["B", 0.0633, 0.3234, 0.4234], ["O", 0.7115, 0.688, 0.8294], ["Ti", 0.521, 0.673, 0.3393], ["O", 0.1217, 0.6785, 0.0324], ["B", 0.8072, 0.072, 0.1026], ["Ti", 0.4831, 0.0889, 0.6333], ["O", 0.635, 0.5456, 0.3299], ["O", 0.3004, 0.3254, 0.9093], ["Ti", 0.5719, 0.2494, 0.8289], ["O", 0.969, 0.6514, 0.4853], ["O", 0.2442, 0.4611, 0.4907], ["O", 0.0391, 0.5012, 0.6499], ["O", 0.0834, 0.9208, 0.0245], ["Ti", 0.3291, 0.332, 0.2096], ["O", 0.2901, 0.4691, 0.7299], ["Ti", 0.9749, 0.1527, 0.2883], ["O", 0.6639, 0.3187, 0.9451], ["Ti", 0.4992, 0.6819, 0.096], ["O", 0.2479, 0.2661, 0.0931], ["Ti", 0.4851, 0.9681, 0.2561], ["Ti", 0.9901, 0.6455, 0.0927], ["O", 0.403, 0.9405, 0.8541], ["O", 0.8959, 0.1011, 0.1687], ["O", 0.0597, 0.1308, 0.9577], ["O", 0.5164, 0.1622, 0.9678], ["Ti", 0.1938, 0.5142, 0.624], ["Ti", 0.024, 0.6915, 0.6209], ["O", 0.832, 0.8676, 0.3872], ["O", 0.2519, 0.8127, 0.8869], ["O", 0.9468, 0.8957, 0.8457], ["O", 0.6812, 0.2122, 0.7349], ["O", 0.5492, 0.6659, 0.9518], ["Ti", 0.935, 0.8812, 0.9963], ["O", 0.0972, 0.251, 0.3383], ["O", 0.977, 0.7987, 0.1708], ["O", 0.0065, 0.2827, 0.7508], ["O", 0.8716, 0.2551, 0.3406], ["O", 0.6275, 0.3166, 0.3643], ["O", 0.0565, 0.2857, 0.5329], ["O", 0.9355, 0.6737, 0.7504], ["O", 0.8063, 0.6527, 0.3059], ["O", 0.6198, 0.0189, 0.6421], ["Ti", 0.1562, 0.0556, 0.0546], ["Ti", 0.9571, 0.1863, 0.8605], ["Ti", 0.3078, 0.5251, 0.3696], ["O", 0.7106, 0.1349, 0.1026], ["O", 0.6303, 0.9315, 0.287], ["O", 0.1926, 0.0974, 0.4901], ["O", 0.6256, 0.7486, 0.4201], ["O", 0.0326, 0.4318, 0.4019], ["O", 0.3876, 0.9839, 0.5849], ["B", 0.2783, 0.2444, 0.9846], ["Ti", 0.9513, 0.9137, 0.4579], ["Ti", 0.8507, 0.6299, 0.8653], ["Ti", 0.6134, 0.2482, 0.0725], ["O", 0.5111, 0.1133, 0.3013], ["O", 0.4245, 0.8048, 0.3067], ["O", 0.1747, 0.6635, 0.6238], ["O", 0.4985, 0.3733, 0.7809], ["O", 0.3153, 0.9863, 0.3132], ["O", 0.4794, 0.3151, 0.1459], ["O", 0.4324, 0.3904, 0.3367], ["O", 0.2764, 0.8422, 0.5014], ["O", 0.2421, 0.6634, 0.3516], ["O", 0.9768, 0.0538, 0.4005], ["O", 0.7078, 0.5431, 0.9561], ["Ti", 0.3497, 0.3324, 0.7645], ["B", 0.7485, 0.5586, 0.3349], ["B", 0.6497, 0.6319, 0.9105], ["Ti", 0.412, 0.0307, 0.9792], ["O", 0.3227, 0.2182, 0.3212], ["O", 0.0132, 0.5797, 0.2278], ["O", 0.8488, 0.4624, 0.8076], ["O", 0.2838, 0.9597, 0.0559], ["O", 0.6081, 0.7357, 0.1934], ["O", 0.2827, 0.1315, 0.9569], ["O", 0.1236, 0.085, 0.2082], ["Ti", 0.9621, 0.9681, 0.7107], ["B", 0.3203, 0.8909, 0.5956], ["O", 0.8215, 0.9779, 0.0355], ["O", 0.9157, 0.5227, 0.0061], ["B", 0.0662, 0.8236, 0.2427], ["Ti", 0.2261, 0.8003, 0.0389], ["Ti", 0.7491, 0.0988, 0.6446], ["Ti", 0.1396, 0.1761, 0.61], ["O", 0.014, 0.849, 0.6023], ["O", 0.6801, 0.3792, 0.15], ["O", 0.4347, 0.5962, 0.4309], ["O", 0.4457, 0.1685, 0.759]]}, "structure_after_r2scan": {"lattice_angstrom": [[11.832, 0.109, 0.098], [0.109, 12.111, -0.296], [0.098, -0.296, 11.616]], "sites_fractional": [["O", 0.0721, 0.0639, 0.7073], ["Ti", 0.7715, 0.3106, 0.434], ["O", 0.4618, 0.5615, 0.2175], ["Ti", 0.9489, 0.3901, 0.6608], ["Ti", 0.8266, 0.413, 0.9429], ["O", 0.2525, 0.4581, 0.2456], ["O", 0.1811, 0.8257, 0.198], ["Ti", 0.4805, 0.2428, 0.3986], ["B", 0.3455, 0.8641, 0.8093], ["O", 0.8591, 0.0935, 0.776], ["O", 0.8601, 0.9962, 0.5833], ["O", 0.3313, 0.8464, 0.6935], ["O", 0.8358, 0.3819, 0.564], ["O", 0.8904, 0.7269, 0.9802], ["Ti", 0.9533, 0.5509, 0.3528], ["O", 0.0662, 0.8521, 0.3542], ["O", 0.8125, 0.4692, 0.3629], ["Ti", 0.2189, 0.1069, 0.3396], ["O", 0.4841, 0.9939, 0.1163], ["O", 0.4687, 0.2249, 0.5472], ["O", 0.7496, 0.1843, 0.5108], ["Ti", 0.5604, 0.426, 0.261], ["O", 0.897, 0.2796, 0.9483], ["Ti", 0.7126, 0.7976, 0.3051], ["O", 0.2518, 0.2399, 0.6688], ["O", 0.3648, 0.7402, 0.0868], ["Ti", 0.2707, 0.8232, 0.3472], ["B", 0.0605, 0.325, 0.4185], ["O", 0.7012, 0.6683, 0.8343], ["Ti", 0.5176, 0.6789, 0.3531], ["O", 0.1301, 0.678, 0.0188], ["B", 0.8085, 0.0696, 0.0995], ["Ti", 0.4766, 0.0998, 0.6327], ["O", 0.6324, 0.5494, 0.3398], ["O", 0.2778, 0.3161, 0.9085], ["Ti", 0.5695, 0.2511, 0.839], ["O", 0.9766, 0.6462, 0.4756], ["O", 0.2382, 0.4854, 0.4912], ["O", 0.0453, 0.5028, 0.6474], ["O", 0.0851, 0.9119, 0.0134], ["Ti", 0.3254, 0.3312, 0.2212], ["O", 0.288, 0.4628, 0.7329], ["Ti", 0.9747, 0.1517, 0.2757], ["O", 0.6746, 0.3115, 0.9523], ["Ti", 0.4928, 0.6632, 0.1049], ["O", 0.242, 0.2747, 0.102], ["Ti", 0.4866, 0.9692, 0.2682], ["Ti", 0.9992, 0.6452, 0.0821], ["O", 0.4202, 0.9413, 0.8562], ["O", 0.9074, 0.1096, 0.1421], ["O", 0.0664, 0.1208, 0.9473], ["O", 0.5202, 0.1659, 0.974], ["Ti", 0.1978, 0.5306, 0.6343], ["Ti", 0.0171, 0.6974, 0.6172], ["O", 0.8353, 0.8595, 0.3779], ["O", 0.2808, 0.8031, 0.8792], ["O", 0.9385, 0.8954, 0.8409], ["O", 0.6754, 0.2167, 0.7326], ["O", 0.5411, 0.6267, 0.9586], ["Ti", 0.9339, 0.8752, 0.9939], ["O", 0.0963, 0.2464, 0.3352], ["O", 0.9818, 0.7966, 0.1661], ["O", 0.0155, 0.2718, 0.7372], ["O", 0.8702, 0.2565, 0.3293], ["O", 0.6202, 0.3208, 0.3758], ["O", 0.052, 0.297, 0.5327], ["O", 0.9214, 0.6719, 0.7404], ["O", 0.8042, 0.6457, 0.298], ["O", 0.614, 0.0294, 0.6232], ["Ti", 0.1563, 0.0442, 0.0474], ["Ti", 0.9672, 0.1792, 0.8509], ["Ti", 0.3123, 0.5393, 0.3699], ["O", 0.7119, 0.1333, 0.1106], ["O", 0.6325, 0.9228, 0.2775], ["O", 0.1709, 0.0998, 0.4877], ["O", 0.6303, 0.7565, 0.4235], ["O", 0.0309, 0.4284, 0.3905], ["O", 0.3735, 0.0022, 0.5856], ["B", 0.2693, 0.2434, 0.9916], ["Ti", 0.9465, 0.9193, 0.4493], ["Ti", 0.8475, 0.6218, 0.861], ["Ti", 0.6196, 0.2497, 0.0807], ["O", 0.513, 0.1055, 0.3394], ["O", 0.4289, 0.8131, 0.3182], ["O", 0.1658, 0.6775, 0.6442], ["O", 0.4895, 0.3716, 0.8041], ["O", 0.3129, 0.9882, 0.313], ["O", 0.4767, 0.3131, 0.1591], ["O", 0.4249, 0.3936, 0.355], ["O", 0.2695, 0.8555, 0.502], ["O", 0.2505, 0.6743, 0.3444], ["O", 0.9599, 0.0521, 0.3805], ["O", 0.7168, 0.5297, 0.9585], ["Ti", 0.3442, 0.3288, 0.7691], ["B", 0.7469, 0.5567, 0.3318], ["B", 0.6466, 0.608, 0.915], ["Ti", 0.4168, 0.0352, 0.9845], ["O", 0.3234, 0.2174, 0.3299], ["O", 0.0195, 0.5802, 0.2171], ["O", 0.8596, 0.4526, 0.7953], ["O", 0.2863, 0.9543, 0.0457], ["O", 0.6047, 0.7212, 0.1926], ["O", 0.286, 0.1309, 0.9696], ["O", 0.1265, 0.0808, 0.2035], ["Ti", 0.9557, 0.969, 0.7084], ["B", 0.3246, 0.9009, 0.594], ["O", 0.8155, 0.9657, 0.0453], ["O", 0.9275, 0.5241, 0.9919], ["B", 0.0706, 0.8247, 0.2372], ["Ti", 0.2345, 0.7968, 0.0295], ["Ti", 0.744, 0.1052, 0.6366], ["Ti", 0.1274, 0.1816, 0.6182], ["O", 0.0034, 0.8497, 0.5954], ["O", 0.6726, 0.379, 0.1653], ["O", 0.4349, 0.6094, 0.4498], ["O", 0.4416, 0.1708, 0.7691]]}, "run_times": ["r²SCAN and HSE06 on the channel's crystal in our DFT code (4 atoms): 11 s on 16 vCPUs (Intel Xeon).", "melt and quench of the insulator on the channel with PET-MAD, 10 runs (293 atoms): 709 to 2,145 s each on 16 vCPUs (AMD EPYC, Intel Xeon).", "r²SCAN relaxation of the stack in our DFT code, 10 runs (383 atoms): 518 to 871 s each on 16 vCPUs (AMD EPYC, Intel Xeon).", "melt, quench and vibrations of the glass with PET-MAD, on its energy's gradient, 6 runs (116 atoms): 3,727 to 3,994 s each on 4 vCPUs (AMD EPYC).", "r²SCAN relaxation of the glass in our DFT code, 6 runs (116 atoms): 263 to 800 s each on 16 vCPUs (AMD EPYC, Intel Xeon).", "levels of the glass in our DFT code, once with HSE06 and twice with dielectric-dependent PBE0, 6 runs (116 atoms): 369 to 1,157 s each on 16 vCPUs (AMD EPYC, Intel Xeon)."]}